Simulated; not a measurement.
{"material": "amorphous Hf₄₁Ti₃₅Y₂₄ oxide", "family": "amorphous high-κ oxides", "design": {"base": "Hf", "second": "Ti", "second_percent": 35, "third": "Y", "third_percent": 24, "fourth": null, "fourth_percent": 0, "nitrogen": 0}, "nominal_atomic_percent": {"Hf": 14.24, "O": 65.28, "Ti": 12.15, "Y": 8.33}, "method": "One cell of this glass, which learned potentials quenched from the melt and DFT then relaxed. One cell's values scatter about the glass's. Springs kept the hot anions from pairing. So fast a quench leaves more disorder than a real glass has, and the composition may really crystallise or unmix. VASP then calculated the cells in r²SCAN+rVV10 at one k-point, without spin. A cell counts as relaxed if no force is over 0.15 eV/Å. A learned potential proposes how the ions follow a strain or a field, and directions in which it slides are pinned. That can leave one cell's modulus a fifth too high. The moduli are Voigt's averages, an upper bound. Neighbours are counted within 1.32 times the cation's usual distance to its three nearest anions, and their means are over the cations. The mean bond length averages each kind of bond's median. The formation energy is from the elements' crystals and molecules, whose runs had their own cutoff and k-meshes, with no correction. The electrons' responses are plain r²SCAN's. The spectrum is of independent electrons on a finer mesh, with the empty bands raised by HSE06's shift. Tauc's line is fitted where α is 30,000 to 200,000 per cm, and no gap is given where it ends well below the cells' lowest transitions. The index is at 633 nm, from ε∞ in a finite field, with that spectrum's dispersion.", "check_against_measurements": {"summary": "Against measurements on dense films and bulk glasses of oxides and oxynitrides, this method's mean error, and its root-mean-square error in a change, were: density 1% low and 5% (45 cases); Young's modulus 18% low and 21% (29 cases); index 1% high and 3% (34 cases); dielectric constant κ 3% low and 37% (76 cases); Tauc gap 13% low and 23% (31 cases, and 1 with no value). Over amorphous materials of all sorts, they were 1% high and 2% for 50 bond lengths, and 1% high and 13% for 53 coordination numbers. No formation energy or thermal conductivity was compared.", "properties": {"density": {"bar": "met", "least_change_taken_as_resolved": "12%"}, "Young's modulus": {"bar": "missed, with an error in a change of 21% (23% among films), against a bar of 11% and 64% for predicting no change", "least_change_taken_as_resolved": "26%"}, "refractive index": {"bar": "missed, with an error in a change of 4.1% among films, against a bar of 3.5% and 19% for predicting no change", "least_change_taken_as_resolved": "7%"}, "dielectric constant κ": {"bar": "missed, with an error in a change of 37% (45% among films), against a bar of 15% and 90% for predicting no change", "least_change_taken_as_resolved": "57%"}, "Tauc gap": {"bar": "missed, with an error in a change of 23%, against a bar of 9% and 39% for predicting no change", "least_change_taken_as_resolved": "26%"}, "mean bond length": {"bar": "missed, with an error in a change of 2.7% among films, against a bar of 2% and 22% for predicting no change", "least_change_taken_as_resolved": "4%"}, "mean coordination number": {"bar": "missed, with an error in a change of 13% (15% among films), against a bar of 10% and 69% for predicting no change", "least_change_taken_as_resolved": "17%"}}}, "atoms_in_the_cell": {"Hf": 14, "O": 64, "Ti": 12, "Y": 8}, "density_g_per_cm3": 6.715, "youngs_modulus_gpa": 146.312, "mean_coordination": 6.294, "mean_bond_length_angstrom": 2.1, "formation_energy_ev_per_atom": -3.652, "static_dielectric_constant": 19.593, "refractive_index": 2.17, "tauc_gap_ev": 4.284, "bulk_modulus_gpa": 125.055, "shear_modulus_gpa": 56.058, "electronic_dielectric_constant": 4.525, "hse06_gap_between_levels_at_gamma_ev": 4.115, "failures": [], "structure_from_the_learned_potential": {"cubic_cell_side_angstrom": 10.628, "positions_angstrom": {"Hf": [[8.76, 3.084, 2.679], [6.851, 6.363, 7.504], [6.055, 0.917, 3.181], [9.168, 0.25, 4.633], [8.772, 1.888, 8.104], [3.43, 2.556, 0.897], [4.036, 6.028, 9.663], [7.223, 3.277, 5.722], [1.269, 0.958, 3.413], [0.48, 3.439, 5.746], [4.08, 8.886, 3.093], [5.216, 0.633, 6.393], [6.844, 8.752, 5.078], [3.812, 3.378, 4.202]], "O": [[8.356, 7.108, 3.217], [5.382, 10.037, 2.003], [2.008, 7.257, 9.175], [0.471, 7.696, 3.858], [10.321, 4.241, 1.912], [2.422, 9.927, 3.64], [7.571, 10.036, 3.687], [4.79, 6.752, 6.815], [7.181, 7.984, 8.644], [8.95, 5.162, 10.036], [9.525, 2.131, 0.886], [8.508, 10.045, 0.9], [10.237, 2.194, 4.059], [8.924, 8.879, 5.517], [6.166, 5.566, 9.49], [3.244, 8.846, 1.234], [0.844, 0.099, 8.137], [3.417, 4.505, 8.521], [7.958, 4.488, 4.18], [0.565, 7.007, 1.178], [5.55, 7.635, 3.928], [10.267, 10.462, 2.963], [3.025, 10.178, 9.203], [9.16, 0.445, 6.7], [7.685, 4.769, 1.751], [0.754, 4.812, 7.36], [5.913, 6.42, 1.566], [9.168, 3.162, 6.451], [5.218, 5.004, 3.756], [4.805, 1.573, 10.589], [4.548, 7.907, 9.34], [0.87, 8.172, 6.636], [5.375, 2.307, 5.042], [7.172, 6.729, 5.495], [3.086, 6.332, 0.744], [4.331, 1.784, 7.82], [1.671, 2.445, 7.165], [6.162, 9.572, 6.738], [7.774, 1.827, 4.244], [3.151, 4.977, 5.287], [0.562, 10.41, 5.343], [9.126, 0.361, 9.374], [2.087, 2.451, 4.593], [5.109, 10.263, 4.526], [3.158, 8.027, 5.267], [0.231, 5.034, 4.63], [4.363, 2.009, 2.689], [3.333, 6.776, 3.126], [0.989, 4.711, 10.085], [6.905, 1.761, 7.093], [8.852, 6.136, 7.328], [6.77, 10.385, 9.805], [10.359, 2.757, 9.113], [2.283, 2.194, 9.718], [8.259, 7.56, 0.339], [1.774, 1.487, 1.591], [0.647, 9.36, 0.396], [2.961, 4.163, 2.463], [3.299, 10.468, 6.622], [4.493, 4.288, 0.375], [7.211, 1.901, 1.79], [9.725, 8.578, 8.595], [6.385, 4.386, 7.126], [7.549, 2.496, 9.613]], "Ti": [[10.088, 3.882, 0.042], [1.437, 8.787, 4.911], [8.164, 9.056, 9.65], [4.275, 5.566, 1.975], [7.848, 0.979, 0.242], [10.352, 9.676, 7.225], [7.412, 5.942, 0.279], [2.662, 0.916, 8.016], [1.717, 3.729, 8.558], [4.206, 6.42, 5.067], [7.012, 5.937, 3.268], [1.85, 8.007, 0.314]], "Y": [[9.457, 6.678, 5.284], [10.506, 6.393, 8.718], [1.218, 5.657, 2.768], [9.698, 8.543, 1.95], [3.254, 8.422, 7.606], [5.555, 3.148, 9.012], [4.763, 9.891, 10.488], [0.512, 0.781, 10.377]]}}, "structure_relaxed_by_dft": {"cubic_cell_side_angstrom": 10.594, "positions_angstrom": {"Hf": [[8.724, 3.115, 2.658], [6.782, 6.313, 7.505], [6.043, 0.894, 3.183], [9.152, 0.268, 4.601], [8.751, 1.896, 8.072], [3.431, 2.519, 0.892], [3.968, 5.985, 9.564], [7.211, 3.251, 5.679], [1.312, 0.982, 3.446], [0.477, 3.421, 5.713], [4.068, 8.836, 3.088], [5.217, 0.589, 6.404], [6.83, 8.716, 5.051], [3.846, 3.374, 4.168]], "O": [[8.328, 7.093, 3.248], [5.374, 9.986, 2.002], [2.002, 7.206, 9.12], [0.484, 7.686, 3.878], [10.313, 4.239, 1.903], [2.435, 9.909, 3.642], [7.569, 10.008, 3.651], [4.734, 6.714, 6.822], [7.215, 7.536, 9.135], [8.872, 5.228, 9.958], [9.432, 2.171, 0.882], [8.517, 10.064, 0.906], [10.222, 2.208, 4.076], [8.911, 8.869, 5.492], [6.014, 5.432, 9.362], [3.208, 8.83, 1.236], [0.808, 0.087, 8.156], [3.344, 4.438, 8.456], [7.96, 4.492, 4.178], [0.613, 7.013, 1.228], [5.556, 7.607, 3.865], [10.268, 10.49, 2.941], [3.018, 10.117, 9.158], [9.147, 0.481, 6.663], [7.686, 4.762, 1.706], [0.727, 4.792, 7.327], [5.91, 6.413, 1.415], [9.128, 3.174, 6.441], [5.251, 4.973, 3.667], [4.827, 1.532, 10.55], [4.54, 7.872, 9.296], [0.889, 8.162, 6.654], [5.373, 2.259, 5.019], [7.102, 6.755, 5.543], [3.087, 6.319, 0.715], [4.292, 1.766, 7.775], [1.592, 2.398, 7.162], [6.159, 9.461, 6.786], [7.763, 1.832, 4.206], [3.185, 4.98, 5.231], [0.577, 10.393, 5.331], [9.081, 0.378, 9.361], [2.114, 2.481, 4.609], [5.14, 10.189, 4.546], [3.189, 8.003, 5.217], [0.235, 5.024, 4.611], [4.328, 1.959, 2.688], [3.359, 6.741, 3.092], [0.945, 4.741, 10.053], [6.879, 1.748, 7.085], [8.791, 6.11, 7.291], [6.77, 10.253, 9.768], [10.307, 2.78, 9.114], [2.273, 2.163, 9.697], [8.424, 7.609, 0.518], [1.755, 1.502, 1.602], [0.608, 9.323, 0.336], [2.97, 4.135, 2.436], [3.276, 10.426, 6.583], [4.437, 4.246, 0.344], [7.149, 1.92, 1.787], [9.579, 8.561, 8.526], [6.341, 4.384, 7.038], [7.498, 2.481, 9.576]], "Ti": [[9.998, 3.952, 0.051], [1.453, 8.767, 4.926], [8.225, 9.068, 9.795], [4.277, 5.532, 1.898], [7.757, 1.039, 0.238], [10.301, 9.658, 7.196], [7.35, 6.195, 0.04], [2.628, 0.9, 7.989], [1.642, 3.699, 8.543], [4.259, 6.408, 5.027], [7.042, 5.852, 3.096], [1.841, 7.993, 0.293]], "Y": [[9.384, 6.626, 5.248], [10.455, 6.407, 8.647], [1.26, 5.646, 2.787], [9.728, 8.537, 2.043], [3.246, 8.393, 7.571], [5.501, 3.151, 8.956], [4.74, 9.815, 10.458], [0.473, 0.818, 10.403]]}}, "run_times": ["melt and quench on the learned potential PET-MAD-S 1.6 (with VASP's single points, to correct its pressure), 6 runs (98 atoms): 5,180 to 10,062 s each on 4 vCPUs (AMD EPYC, Intel Xeon).", "r²SCAN+rVV10 relaxation in VASP, 6 runs (98 atoms): 507 to 2,456 s each on 16 vCPUs (AMD EPYC).", "r²SCAN response to a field in VASP, 4 runs (98 atoms): 1,861 to 2,604 s each on 16 vCPUs (AMD EPYC).", "r²SCAN+rVV10 force constants in VASP, 4 runs (98 atoms): 598 to 1,762 s each on 16 vCPUs (Intel Xeon).", "r²SCAN+rVV10 elastic constants in VASP, 6 runs (98 atoms): 936 to 4,528 s each on 16 vCPUs (AMD EPYC, Intel Xeon).", "HSE06 levels in VASP, 4 runs (98 atoms): 244 to 344 s each on 16 vCPUs (AMD EPYC, Intel Xeon).", "r²SCAN optical spectrum in VASP, 4 runs (98 atoms): 552 to 1,391 s each on 16 vCPUs (AMD EPYC, Intel Xeon)."]}